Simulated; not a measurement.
{"formula": "MnCoIrSi", "space_group": "F-43m", "property": "phonon spectrum", "method": {"name": "harmonic phonons by finite displacements in r²SCAN", "program": "The DFT code for the forces and phonopy 4.13 for the interpolation, with our own scripts for the force constants and sums", "known_error": "In our tests on crystals that r²SCAN makes magnetic metals, the highest optical frequency at Γ, without any longitudinal shift, was typically 4% from the measured one and at worst 19% (12 crystals), but it gave a stable ferromagnet (hcp Co) a large imaginary mode in two programs."}, "notes": ["The force constants are from frozen waves at 6 distinct wavevectors, on a superlattice that is at least 11 Å across.", "The electrons are smeared by 0.15 eV, which weakens any anomaly that comes from the Fermi surface.", "The sums over the modes are given whether or not the crystal survives to each temperature, and leave out anharmonicity, thermal expansion, the electrons' part and the spins' part.", "The k-points can move a metal's low modes far: in our tests a denser mesh raised one by half in one metal, and made a large imaginary one real in another.", "An instability that the Fermi surface causes between the calculated wavevectors could be missed, as could a weak one to a uniform strain.", "The Debye temperature is that of a Debye spectrum with the same mean frequency, and can lie far from the usual one, which rests on the sound waves.", "The dispersion's lines are in the reciprocal axes of the conventional cell, and run from Γ up to the wave that doubles the primitive cell. A point with * is interpolated, which is least sure for the lowest branches, and can make a real mode imaginary.", "The values leave out spin–orbit coupling.", "The remaining notes are on the crystal's structure and ground state.", "r²SCAN can give a metal moments that are too large, or that the real one lacks, and can choose the wrong order."], "values": {"has_imaginary_modes": false, "highest_frequency_cm-1": 367, "optical_frequencies_at_gamma_cm-1": [205, 205, 205, 278, 278, 278, 287, 287, 287], "frequencies_at_zone_boundary_cm-1": {"L": [98, 98, 139, 182, 182, 211, 283, 283, 287, 287, 287, 325], "X": [112, 112, 137, 182, 182, 215, 238, 262, 262, 316, 316, 367]}, "dispersion_cm-1": {"(ζ, 0, 0)": {"ζ = 0": [0, 0, 0, 205, 205, 205, 278, 278, 278, 287, 287, 287], "ζ = 1/4*": [47, 47, 72, 200, 200, 203, 275, 275, 279, 292, 292, 298], "ζ = 1/2": [85, 85, 122, 188, 188, 199, 265, 269, 269, 303, 303, 332], "ζ = 3/4*": [107, 107, 138, 182, 182, 206, 247, 264, 264, 313, 313, 359], "ζ = 1": [112, 112, 137, 182, 182, 215, 238, 262, 262, 316, 316, 367]}, "(ζ, ζ, 0)": {"ζ = 0": [0, 0, 0, 205, 205, 205, 278, 278, 278, 287, 287, 287], "ζ = 1/4*": [50, 64, 99, 194, 197, 201, 273, 280, 285, 288, 296, 301], "ζ = 1/2": [88, 108, 127, 185, 189, 203, 261, 274, 284, 295, 314, 324], "ζ = 3/4*": [108, 122, 131, 182, 190, 205, 247, 265, 274, 309, 318, 350], "ζ = 1": [112, 112, 137, 182, 182, 215, 238, 262, 262, 316, 316, 367]}, "(ζ, ζ, ζ)": {"ζ = 0": [0, 0, 0, 205, 205, 205, 278, 278, 278, 287, 287, 287], "ζ = 1/8*": [35, 35, 68, 200, 203, 203, 278, 278, 281, 288, 288, 293], "ζ = 1/4*": [66, 66, 114, 195, 195, 196, 280, 280, 287, 289, 289, 306], "ζ = 3/8*": [89, 89, 134, 186, 186, 204, 282, 282, 288, 288, 288, 320], "ζ = 1/2": [98, 98, 139, 182, 182, 211, 283, 283, 287, 287, 287, 325]}}, "density_of_states": {"bin_width_cm-1": 20, "percent_of_modes": [0, 0, 1, 2, 5, 9, 8, 0, 0, 18, 7, 0, 5, 15, 12, 10, 5, 3, 0]}, "mean_frequency_cm-1": 221, "mean_frequency_by_element_cm-1": {"Mn": 260, "Co": 202, "Ir": 132, "Si": 290}, "debye_temperature_of_the_mean_frequency_K": 424, "widest_gap_cm-1": 43, "branch_groups": [{"branches": 3, "range_cm-1": [0, 139], "kinetic_energy_percent": {"Ir": 83}}, {"branches": 3, "range_cm-1": [182, 215], "kinetic_energy_percent": {"Co": 80}}, {"branches": 6, "range_cm-1": [238, 367], "kinetic_energy_percent": {"Si": 47, "Mn": 41}}], "zero_point_energy_meV_per_atom": 41.1, "vibrational_free_energy_meV_per_atom": {"50 K": 41, "100 K": 39, "200 K": 26, "298 K": 3, "600 K": -109, "1000 K": -317}, "vibrational_entropy_J_per_K_mol_atoms": {"50 K": 1.6, "100 K": 6.9, "200 K": 18.2, "298 K": 26.7, "600 K": 43.2, "1000 K": 55.7}, "isochoric_heat_capacity_J_per_K_mol_atoms": {"50 K": 4.0, "100 K": 12.0, "200 K": 20.0, "298 K": 22.5, "600 K": 24.3, "1000 K": 24.7}, "isochoric_specific_heat_at_298_K_J_per_g_K": 0.269, "mean_on_site_force_constant_N_per_m": {"Mn": 231, "Co": 149, "Ir": 234, "Si": 143}, "rms_displacement_along_one_axis_at_298_K_Å": {"Mn": 0.06, "Co": 0.065, "Ir": 0.058, "Si": 0.067}, "rms_displacement_along_one_axis_at_0_K_Å": {"Mn": 0.037, "Co": 0.039, "Ir": 0.028, "Si": 0.047}}, "structure": {"cell": {"a": 5.826}, "sites": [["Mn", "4a", 0, 0, 0], ["Co", "4c", 0.25, 0.25, 0.25], ["Ir", "4d", 0.75, 0.75, 0.75], ["Si", "4b", 0.5, 0.5, 0.5]], "relaxed_in": "r²SCAN", "starting_structure": "a calculated one from the Open Quantum Materials Database"}, "ground_state": {"method": "r²SCAN", "program": "dft", "energy_above_hull_meV_per_atom": 0, "magnetic_order": "ferromagnetic"}, "notes_on_the_results": {"notes": ["The zone's boundary is listed only where a wave doubles the cell. The softest mode there has 80% of its kinetic energy on Ir and 14% on Mn, and moves the atoms mostly across the wavevector. Ir moves furthest.", "The forces are those of its calculated ferromagnetic order at 0 K."]}, "run_times": {"this_property": ["r²SCAN single point (4 atoms, 3,456 k-points, spin-polarised): 10 s on 4 vCPUs (AMD EPYC).", "r²SCAN single point, 18 runs (spin-polarised): from 23 s (4 atoms, 3,456 k-points) to 5.5 min (16 atoms, 864 k-points) on 16 vCPUs, summing to 34 min.", "phonopy, phonon spectrum and thermal properties from given force constants (4 atoms): 2 s on 4 vCPUs (AMD EPYC).", "phonopy, phonon density of states from given force constants (4 atoms): 2 s on 4 vCPUs (AMD EPYC).", "phonopy, phonon dispersion from given force constants (4 atoms): 2 s on 4 vCPUs (AMD EPYC).", "Together these used 9.0 vCPU-hours."]}}